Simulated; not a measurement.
{"formula": "Ca2InOsO6", "space_group": "P2_1/c", "property": "lattice thermal conductivity", "of": {"temperature_K": 600}, "method": {"name": "the phonons' Boltzmann equation with three-phonon, four-phonon and isotope scattering but none by spins, and wave-like tunnelling between branches, on forces from r²SCAN", "program": "The DFT code, phono3py 4.13 and FourPhonon 1.3, with our own scripts for the force constants", "known_error": "In our test of r²SCAN near 300 K on 7 crystals with such strongly damped phonons, it was typically a factor of 1.4 from the measured value, and mostly too low. None of those was a metal or a magnet, or held hydrogen."}, "notes": ["The crystal is taken as perfectly ordered, and any mixing of its elements on one kind of site, as in a solid solution, would usually lower the conductivity, and greatly if their masses differ widely.", "The conductivity is a mean over directions, for the perfect lattice as it is at 0 K, whether or not that survives to this temperature.", "The force constants were fitted to the forces in 36 randomly displaced supercells, with Born charges found by perturbation theory with PBEsol+U, on the crystal as relaxed in that, with a U of 2.5 eV on Os.", "The strongest bonds set the cubic forces' share, which says little of a loosely held atom.", "The carriers' medians are weighted by the heat that each mode carries, and that of the free path needn't be the product of the other two. These medians follow whichever modes still carry the heat, so more scattering can raise them.", "Branches are counted from the lowest at each wavevector.", "The phonons' mesh has 315 wavevectors, and a listed mode's share of the heat is that of all its equivalent wavevectors together. The modes nearest Γ also stand for the longer waves that the mesh misses, so their shares, and those of the lowest frequencies, depend on the mesh. The four-phonon rates are sampled at random, so the lifetime and share of a mode that is scattered mostly that way can be far off.", "Tunnelling between branches is in the conductivity, and is left out of the shares of the heat and of the medians.", "An element's sites are numbered in the order in which the structure lists them.", "The heat capacity and the diffusivity too are the vibrations' alone.", "Wavevectors q are in the reciprocal axes of the conventional cell.", "The values leave out spin–orbit coupling.", "The remaining notes are on the crystal's structure and ground state.", "With spin–orbit coupling a gap in r²SCAN is usually too narrow, so it needn't be nearer the real one than the gap without.", "The magnetic orders were compared without spin–orbit coupling, which is strong on Os, and can change which is lowest.", "r²SCAN can choose the wrong magnetic order, or give one to a crystal that really has none."], "caution": "Some of these results are doubtful; see the notes after them.", "structure": {"cell": {"a": 5.476, "b": 5.691, "c": 9.564, "beta": 124.81}, "sites": [["Ca", "4e", 0.2646, 0.0584, 0.7487], ["In", "2a", 0, 0, 0], ["Os", "2d", 0.5, 0, 0.5], ["O", "4e", 0.1559, 0.0402, 0.2623], ["O", "4e", 0.2607, 0.6887, 0.0523], ["O", "4e", 0.376, 0.2128, 0.0588]], "relaxed_in": "r²SCAN", "starting_structure": "a calculated one from the Materials Project"}, "values": {"conductivity_W_per_m_K": 2.9, "conductivity_by_axis_W_per_m_K": {"a": 2.8, "b": 2.9, "c": 2.9}, "principal_conductivities_W_per_m_K": [2.8, 2.9, 3.1], "isotopically_pure_conductivity_W_per_m_K": 2.9, "conductivity_in_100_nm_grains_W_per_m_K": 2.5, "conductivity_by_axis_within_one_100_nm_grain_W_per_m_K": {"a": 2.4, "b": 2.5, "c": 2.4}, "frequency_below_which_heat_is_carried_in_100_nm_grains_cm-1": {"50%": 75, "90%": 291}, "percent_of_heat_by_the_lowest_three_branches_in_100_nm_grains": 66, "lattice_thermal_diffusivity_mm2_per_s": 0.92, "isochoric_heat_capacity_MJ_per_m3_K": 3.17, "heat_carriers": {"median_free_path_nm": 16, "median_speed_km_per_s": 3.1, "median_lifetime_ps": 4.2, "percent_of_heat_capacity_that_carries_half_the_heat": 0.55}, "frequency_below_which_heat_is_carried_cm-1": {"50%": 67, "90%": 241}, "percent_of_heat_by_frequency_cm-1": {"0 to 100": 75, "100 to 200": 13, "200 to 300": 4, "300 to 400": 2, "400 to 500": 1, "500 to 600": 5, "over 600": 1}, "percent_of_heat_by_branch": {"1": 26, "2": 21, "3": 26, "4": 4, "5": 3, "6": 1, "7 to 60": 19}, "modes_that_carry_the_most_heat": [{"branch": 3, "at": "q = (0, 1/7, 0)", "equivalent_wavevectors": 2, "frequency_cm-1": 55, "speed_km_per_s": 6.4, "lifetime_ps": 9.9, "percent_of_heat": 4.0}, {"branch": 3, "at": "q = (1/9, 0, 0)", "equivalent_wavevectors": 2, "frequency_cm-1": 49, "speed_km_per_s": 5.8, "lifetime_ps": 13, "percent_of_heat": 3.7}, {"branch": 3, "at": "q = (0, 0, 1/5)", "equivalent_wavevectors": 2, "frequency_cm-1": 54, "speed_km_per_s": 6.2, "lifetime_ps": 9.2, "percent_of_heat": 3.1}, {"branch": 3, "at": "q = (1/9, 0, −1/5)", "equivalent_wavevectors": 2, "frequency_cm-1": 47, "speed_km_per_s": 5.9, "lifetime_ps": 11, "percent_of_heat": 3.0}, {"branch": 3, "at": "q = (0, 1/7, 1/5)", "equivalent_wavevectors": 4, "frequency_cm-1": 76, "speed_km_per_s": 5.8, "lifetime_ps": 4.9, "percent_of_heat": 2.5}, {"branch": 3, "at": "q = (1/9, 1/7, −1/5)", "equivalent_wavevectors": 4, "frequency_cm-1": 73, "speed_km_per_s": 6.0, "lifetime_ps": 4.6, "percent_of_heat": 2.5}, {"branch": 1, "at": "q = (1/9, 0, −1/5)", "equivalent_wavevectors": 2, "frequency_cm-1": 25, "speed_km_per_s": 3.3, "lifetime_ps": 26, "percent_of_heat": 2.3}, {"branch": 3, "at": "q = (1/9, 1/7, 0)", "equivalent_wavevectors": 4, "frequency_cm-1": 75, "speed_km_per_s": 6.0, "lifetime_ps": 4.0, "percent_of_heat": 2.2}], "heat_capacity_weighted_anharmonic_linewidth_percent_of_frequency": 5.3, "cubic_forces_at_classical_thermal_displacements_percent_of_harmonic": 22, "four_phonon_percent_of_heat_carrying_phonons_scattering": 16, "tunnelling_percent_of_conductivity": 24}, "ground_state": {"method": "r²SCAN", "program": "dft", "energy_above_hull_meV_per_atom": 0, "magnetic_order": "antiferromagnetic"}, "notes_on_the_results": {"notes": ["The direction of the lowest principal value lies 21° from a.", "The forces are those of the antiferromagnetic state that was calculated, at 0 K. Its spins then have less symmetry than the crystal, so the fit averages the force constants over their domains, and misses the harmonic forces by 0.2%. Heat that the spins carry is left out, and so is their scattering of phonons. That scattering would lower the lattice's part, above all where the spins are disordered. In our test at 300 K, MnF₂, MnO and MnTe, and NiO and Fe₂O₃ with a U, came out at 0.7 to 1.4 times their measured conductivities, but Cr₂O₃ at 3.4 times.", "The conductivity would be 16% higher without four-phonon scattering, and unchanged in the relaxation-time approximation.", "Our own correction for the longest sound waves, which phono3py's mesh samples poorly, gives 13% of the conductivity.", "The grains' walls are taken to scatter every phonon. The conductivity in grains includes 0.71 W/(m K) of tunnelling, which was calculated again with the walls' scattering added to the modes' widths. The values by axis within one grain include tunnelling.", "Tunnelling isn't calculated again for the mean values without four-phonon scattering and with one isotope of each element, but is held at 0.71 W/(m K).", "By the fitted force constants, the lowest optical mode at Γ is 90 cm⁻¹, moving the atoms mostly along a, with 48% of its kinetic energy on Os, 21% on O (11% on O2), 19% on In and 12% on Ca; and the lowest mode of the waves that double the cell, at q = (0, 0, 1/2), is 62 cm⁻¹, moving the atoms mostly along a, with 39% of its kinetic energy on Os, 26% on In, 20% on O and 15% on Ca. A mode can be low because its atoms are heavy, so these shares needn't show which atom is held most loosely.", "At 600 K its phonons are strongly damped. Heat then also shifts their frequencies, which is left out, and can change the value by a third or more.", "A separate calculation of its harmonic spectrum, by frozen waves, found no imaginary mode at its own wavevectors.", "The remaining notes are on the crystal's structure and ground state.", "The ground state's band edges weren't searched for again with spin–orbit coupling, so its gap with that may be too wide.", "Without a U, the gap in r²SCAN of a compound with moments on an open d shell can be several times too narrow."]}, "run_times": {"this_property": ["Drawing of randomly displaced supercells: 2 s on 4 vCPUs (AMD EPYC).", "r²SCAN single point, 40 runs (spin-polarised): from 23 s (120 atoms, 4 k-points) to 4.9 min (200 atoms, 12 k-points) on 16 vCPUs (AMD EPYC), summing to 48 min.", "PBEsol+U single point, 2 runs (40 atoms, spin-polarised): 52 s (24 k-points) and 84 s (90 k-points) on 4 vCPUs.", "PBEsol+U relaxation (40 atoms, 24 k-points, spin-polarised, 5 steps): 24 s on 16 vCPUs (AMD EPYC).", "PBEsol+U single point with band energies (40 atoms, 90 k-points, bands at 93 k-points, spin-polarised): 58 s on 16 vCPUs (AMD EPYC 9R45).", "PBEsol+U single point with band energies (40 atoms, 90 k-points, bands at 33 k-points, spin-polarised): 3.0 min on 4 vCPUs (Intel Xeon 6975P-C).", "PBEsol+U DFPT permittivity and Born charges with their ground state (40 atoms, 48 k-points, 4×4×4 k-mesh for the field's response in a reduced basis, spin-polarised): 7.6 min on one H100 GPU.", "phono3py and FourPhonon, phonon Boltzmann transport with three-phonon scattering and randomly sampled four-phonon processes, after a fit of force constants to given forces (20 atoms, 315 three-phonon q-points): 5.1 min on 16 vCPUs (Intel Xeon).", "Together these used 15 vCPU-hours and 7.6 min of an H100."]}}